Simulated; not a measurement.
{"stack_from_the_bottom_up": "Ir(111) | CoSi(001)", "subject": "The electrical resistance and the adhesion of a clean, sharp join of two conductors, as at the floor of a via in a chip's wiring.", "series": ["Sharp joins with Ir(111) (what changes is the other conductor, and with it the match of the lattices)", "Sharp joins with CoSi(001) (what changes is the other conductor, and with it the match of the lattices)"], "method": {"structure": "Plane-wave PAW r²SCAN in our DFT code, at 0 K, with a smooth cutoff centred on 570 eV and no spin–orbit coupling. The slab has 175 atoms and 96 Å², with vacuum beyond it and a dipole correction. Its crystals share one plane lattice, at which each bulk was relaxed along the normal. Each lead's outer planes keep that bulk's spacing, and the upper ones move as one block. The rest was relaxed with 10 k-points in the plane and 0.2 eV of Gaussian smearing, with spin. The candidate forms were ranked without spin, and only the lowest few were tried with it.", "search": "The learned potentials PET-MAD-XS and PET-MAD proposed forms, in 360 relaxations and short anneals. Those varied each crystal's translation and twin, and the number of each lead's atoms at its face (by whole formula units), which come from or go to its bulk. 2 of 2 independent searches ended within 0.01 J/m² of PET-MAD's lowest. r²SCAN relaxed 5 forms, and the lowest that kept both leads' crystals whole is given. The faces, their terminations and orientation, and the repeat were chosen, and not searched. The interfaces were kept sharp, so mixing and reaction weren't tried.", "resistance": "Landauer transmission at zero bias between two semi-infinite perfect crystals, from plane-wave PAW DFT in our DFT code, in r²SCAN, PBEsol and LDA, all on one structure. The junction's potential comes from a slab of 360 atoms, with about 15 Å or more of each crystal, k-points that span 38 Å or more, Fermi–Dirac occupations at 300 K and no search for lower electronic states. Each crystal's potential comes from a bulk run of its own. The plane waves fade out smoothly around 570 eV in r²SCAN, 390 eV in PBEsol and 570 eV in LDA. The conductance per area, G, is averaged over the electrons' energies at 300 K, with the atoms at rest, and is summed over 457 inequivalent k-points in r²SCAN, which the program refined. With G₁ and G₂ the perfect crystals' ballistic conductances, the specific resistance is 1/G − (1/G₁ + 1/G₂)/2, a formula that takes the arriving electrons' directions to be randomised. G is both spins' sum, as if they mixed freely in the crystals. 1 fΩ m² is 10⁻¹⁵ Ω m².", "adhesion": "The work of adhesion parts two materials. A bare lead is left with a perfect, pure face, for which any atoms come from or go to its bulk. Each half keeps the stack's plane lattice, and was shaken and relaxed by r²SCAN, with no search for reconstructions. The energies are single points with 20 k-points and 0.15 eV of smearing, extrapolated to none, each with a search for lower electronic states, which tries other magnetic orders in r²SCAN only. PBEsol and RPBE use r²SCAN's structures, scaled evenly to their own mean volume of the two leads."}, "checks_and_errors": {"resistance": "This method missed its lab check. On sharp joins of 27 pairs of elemental metals, the main method differed from the resistances measured in cold, mostly sputtered multilayers by a factor of 1.8 on average, with 16 too high, and several off by over threefold. A magnet counted by a quarter of the sum of its two spins' resistances. Without the 4 pairs that mix most in those samples the mean factor was 1.6. Where two pairs' measurements differ by over 75%, it ordered them rightly 83% of the time. Through a layer of h-BN it was many orders of magnitude under the one measurement, whose transferred sheet may not have been in clean contact. We found no usable measurement for a conducting liner, a residue or a compound's join. As a second code, SIESTA with TBtrans repeated 88 of our smaller junctions in PBEsol, on the same structures and by the same formula. Of those, 53 had a liner or residue, and 81 were drawn at random. It gave no result on 2 more. It hadn't finished 2 more. Our DFT code's whole resistance differed from SIESTA's by a median 1.9%, and by at most 17%.", "adhesion": "Works of adhesion missed our lab check, on 12 similar pairs, nearly all with Cu. Clean cells at 0 K differed from the measurements, most of which were made hot, by 99% of their size on average (10 too high).", "our_tests_of_these_stacks": "In 12 stacks, longer leads with refined k-points moved the resistance by under 4%, but by 9% through graphene. In eight, denser k-points moved the work by under 1%. Relaxing 4 Å more of each lead moved the work by up to 3%, and the resistance by up to 4% in six joins and by 5, 9 and 21% through three crystalline films. In 12 joins drawn at random, a search of twice the effort from another seed found a form over 0.01 J/m² lower once, by 0.02 J/m². Another orientation can change both values far more. ", "limits": "A real join is often rough, mixed or contaminated. A small repeat has no widely spaced misfit dislocations, and fixes the crystals' orientation and strain."}, "layers_in_r²SCAN": {"lower Ir": {"crystal": "fcc", "surface_cells": 15, "principal_strains_in_the_plane_percent": [1.0, -1.0], "strain_along_the_normal_percent": 0.0}, "upper CoSi": {"crystal": "B20", "surface_cells": 5, "principal_strains_in_the_plane_percent": [1.0, -1.0], "strain_along_the_normal_percent": 0.0, "least_angle_between_its_closest_rows_and_those_of_the_crystal_below_deg": 3}, "atoms_added_to_the_lower_and_the_upper_lead's_perfect_face": [0, 0]}, "resistance": {"by_method": {"r²SCAN": {"specific_resistance_fOhm_m2": 22.4, "conductance_per_fOhm_m2": 0.03299, "perfect_crystal's_ballistic_conductance_per_fOhm_m2": {"lower Ir": 1.89, "upper CoSi": 0.0651}, "percent_of_channels_reflected": {"lower Ir": 98.3, "upper CoSi": 49.3}, "percent_that_must_reflect_for_want_of_a_channel_at_the_same_wavevector_of_this_cell": {"lower Ir": 97.0, "upper CoSi": 0.0}, "specific_resistance_by_spin_fOhm_m2": {"up": 44.3, "down": 44.9}, "program's_estimate_of_the_k_sum's_error_in_the_conductance_percent": 1.0}, "PBEsol": {"specific_resistance_fOhm_m2": 16.7, "conductance_per_fOhm_m2": 0.04225, "perfect_crystal's_ballistic_conductance_per_fOhm_m2": {"lower Ir": 1.91, "upper CoSi": 0.0743}, "percent_of_channels_reflected": {"lower Ir": 97.8, "upper CoSi": 43.2}, "percent_that_must_reflect_for_want_of_a_channel_at_the_same_wavevector_of_this_cell": {"lower Ir": 96.0, "upper CoSi": 1.0}, "specific_resistance_by_spin_fOhm_m2": {"up": 33.5, "down": 33.5}, "program's_estimate_of_the_k_sum's_error_in_the_conductance_percent": 0.9}, "LDA": {"specific_resistance_fOhm_m2": 16.0, "conductance_per_fOhm_m2": 0.04393, "perfect_crystal's_ballistic_conductance_per_fOhm_m2": {"lower Ir": 1.92, "upper CoSi": 0.0774}, "percent_of_channels_reflected": {"lower Ir": 97.7, "upper CoSi": 43.3}, "percent_that_must_reflect_for_want_of_a_channel_at_the_same_wavevector_of_this_cell": {"lower Ir": 96.0, "upper CoSi": 2.0}, "specific_resistance_by_spin_fOhm_m2": {"up": 32.2, "down": 32.3}, "program's_estimate_of_the_k_sum's_error_in_the_conductance_percent": 0.9}}, "range_across_methods_as_percent_of_their_mean": 34.4, "what_it_adds_to_a_via_of_10_by_10_nm_in_r²SCAN_ohm": 224, "specific_resistance_if_the_join_scattered_every_electron_at_random_from_r²SCAN's_leads_fOhm_m2": 7.95, "spin": "r²SCAN's resistance is with spin, and with moments of up to 0.8 μB at or near the join. Without spin the same structure has 19.8 fΩ m² (12% less), though that slab has about 15 Å of each crystal, k-points that span 57 Å and Fermi–Dirac occupations at 300 K. PBEsol and LDA lost those moments, which may be an artefact of r²SCAN, so the value without spin is the one to compare across methods.", "r²SCAN_without_spin": {"specific_resistance_fOhm_m2": 19.8, "conductance_per_fOhm_m2": 0.03627, "perfect_crystal's_ballistic_conductance_per_fOhm_m2": {"lower Ir": 1.9, "upper CoSi": 0.0663}, "percent_of_channels_reflected": {"lower Ir": 98.1, "upper CoSi": 45.3}, "percent_that_must_reflect_for_want_of_a_channel_at_the_same_wavevector_of_this_cell": {"lower Ir": 97.0, "upper CoSi": 1.0}, "program's_estimate_of_the_k_sum's_error_in_the_conductance_percent": 0.9, "doubts": ["Some of these results are doubtful; see the notes after them."], "notes_on_the_results": {"doubts": ["In r²SCAN: a crystal has few channels. "]}}}, "adhesion": {"lower Ir | upper CoSi": {"work_of_adhesion_J_m2": {"r²SCAN": 3.5, "PBEsol": 3.87, "RPBE": 2.94}, "work_functions_of_the_parted_faces_in_r²SCAN_eV": {"lower half": 5.56, "upper half": 4.61}}}, "with_copper_for_comparison": {"Cu(111) | Ir(111)": {"specific_resistance_fOhm_m2": {"r²SCAN": 0.486, "PBEsol": 0.488, "LAK": 0.503, "PBEsol+SOC": 0.496}, "work_of_adhesion_J_m2": {"r²SCAN": 3.39, "PBEsol": 3.57, "RPBE": 2.62}}, "Cu(111) | CoSi(001)": {"specific_resistance_fOhm_m2": {"r²SCAN": 40.1, "PBEsol": 22.2, "LDA": 21.5}, "work_of_adhesion_J_m2": {"r²SCAN": 2.66, "PBEsol": 3.01, "RPBE": 2.08}, "notes": ["r²SCAN's resistance is with spin, and with moments of up to 0.5 μB at or near the join. Without spin the same structure has 25.4 fΩ m² (37% less). PBEsol and LDA lost those moments, which may be an artefact of r²SCAN, so the value without spin is the one to compare across methods."]}}, "bonds_and_charges_in_r²SCAN": {"lower Ir | upper CoSi": {"spacing_of_the_two_first_layers_A": 2.0, "their_ranges_of_heights_A": [0.61, 0.18], "pairs_of_the_two_materials": {"Ir-Si": {"shortest_A": 2.29, "within_3.02_A": {"per_nm2": 19.8, "mean_A": 2.55}}, "Ir-Co": {"shortest_A": 2.34, "within_3.25_A": {"per_nm2": 24.0, "mean_A": 2.75}}}, "atoms_at_the_interface": {"lower Ir": {"Ir": {"atoms": 15, "mean_bader_charge_e": -0.31, "mean_hirshfeld_moment_muB": 0.0}}, "upper CoSi": {"Co": {"atoms": 5, "mean_bader_charge_e": -0.44, "mean_hirshfeld_moment_muB": 0.1}, "Si": {"atoms": 5, "mean_bader_charge_e": 0.92, "mean_hirshfeld_moment_muB": 0.0}}}}, "the leads' deeper relaxed planes": {"lower Ir": {"Ir": {"atoms": 30, "mean_bader_charge_e": 0.0, "mean_hirshfeld_moment_muB": 0.0}}, "upper CoSi": {"Co": {"atoms": 20, "mean_bader_charge_e": -0.49, "mean_hirshfeld_moment_muB": -0.01}, "Si": {"atoms": 20, "mean_bader_charge_e": 0.52, "mean_hirshfeld_moment_muB": 0.0}}}, "net_bader_charge_e_per_nm2": {"lower Ir": -4.6, "upper CoSi": 4.6}}, "notes": ["In r²SCAN, PBEsol and LDA: a crystal has few channels. ", "In PBEsol and LDA: some or all of the moments that the run started with faded.", "The largest moment between the leads is 0.8 μB in r²SCAN, 0.0 μB in PBEsol and 0.0 μB in LDA.", "r²SCAN found moments of up to 1.1 μB in the stack and 1.1 μB in the upper half, counting the slab's far faces.", "RPBE found moments of up to 0.6 μB in the stack and 0.6 μB in the upper half, counting the slab's far faces."], "structure": {"about": "The relaxed slab. Its first 30 atoms and its next 40 are perfect crystal, which the lower and the upper lead continue.", "cell_A": [[9.8011, 0.0, 0.0], [0.1885, 9.7974, 0.0], [0.0, 0.0, 34.0]], "atoms_A": [["Ir", 8.155, 6.075, 8.72], ["Ir", 8.858, 8.688, 8.72], ["Ir", 9.373, 1.503, 8.72], ["Ir", 0.276, 4.116, 8.72], ["Ir", 0.98, 6.728, 8.72], ["Ir", 1.683, 9.341, 8.72], ["Ir", 2.199, 2.156, 8.72], ["Ir", 2.902, 4.769, 8.72], ["Ir", 3.606, 7.382, 8.72], ["Ir", 4.121, 0.197, 8.72], ["Ir", 4.825, 2.809, 8.72], ["Ir", 5.528, 5.422, 8.72], ["Ir", 6.232, 8.035, 8.72], ["Ir", 6.747, 0.85, 8.72], ["Ir", 7.451, 3.463, 8.72], ["Ir", 7.743, 7.594, 6.5], ["Ir", 8.258, 0.409, 6.5], ["Ir", 8.962, 3.022, 6.5], ["Ir", 9.666, 5.635, 6.5], ["Ir", 0.568, 8.247, 6.5], ["Ir", 1.083, 1.062, 6.5], ["Ir", 1.787, 3.675, 6.5], ["Ir", 2.491, 6.288, 6.5], ["Ir", 3.194, 8.9, 6.5], ["Ir", 3.709, 1.716, 6.5], ["Ir", 4.413, 4.328, 6.5], ["Ir", 5.117, 6.941, 6.5], ["Ir", 5.82, 9.554, 6.5], ["Ir", 6.336, 2.369, 6.5], ["Ir", 7.039, 4.981, 6.5], ["Co", 1.472, 2.116, 23.92], ["Co", 7.391, 4.076, 23.92], ["Co", 3.508, 6.035, 23.92], ["Co", 9.426, 7.995, 23.92], ["Co", 5.355, 0.157, 23.92], ["Si", 3.053, 0.34, 23.966], ["Si", 8.972, 2.3, 23.966], ["Si", 5.089, 4.259, 23.966], ["Si", 1.206, 6.219, 23.966], ["Si", 7.125, 8.178, 23.966], ["Si", 2.508, 4.012, 24.785], ["Si", 8.427, 5.972, 24.785], ["Si", 4.544, 7.931, 24.785], ["Si", 0.473, 0.093, 24.785], ["Si", 6.391, 2.053, 24.785], ["Co", 4.01, 2.276, 24.836], ["Co", 0.127, 4.235, 24.836], ["Co", 6.046, 6.195, 24.836], ["Co", 2.163, 8.154, 24.836], ["Co", 7.893, 0.316, 24.836], ["Co", 3.991, 9.708, 26.112], ["Co", 9.721, 1.871, 26.112], ["Co", 5.839, 3.83, 26.112], ["Co", 1.956, 5.789, 26.112], ["Co", 7.874, 7.749, 26.112], ["Si", 2.222, 1.687, 26.157], ["Si", 8.14, 3.647, 26.157], ["Si", 4.258, 5.606, 26.157], ["Si", 0.375, 7.566, 26.157], ["Si", 6.293, 9.525, 26.157], ["Si", 4.803, 1.934, 26.977], ["Si", 0.92, 3.894, 26.977], ["Si", 6.838, 5.853, 26.977], ["Si", 2.956, 7.813, 26.977], ["Si", 8.874, 9.772, 26.977], ["Co", 3.301, 3.671, 27.027], ["Co", 9.219, 5.63, 27.027], ["Co", 5.337, 7.59, 27.027], ["Co", 1.454, 9.549, 27.027], ["Co", 7.184, 1.711, 27.027], ["Ir", 9.335, 1.524, 15.236], ["Ir", 0.281, 4.123, 15.848], ["Ir", 1.025, 6.694, 15.284], ["Ir", 1.734, 9.364, 15.615], ["Ir", 2.195, 2.188, 15.288], ["Ir", 2.914, 4.766, 15.349], ["Ir", 3.654, 7.431, 15.81], ["Ir", 4.168, 0.257, 15.242], ["Ir", 4.841, 2.801, 15.322], ["Ir", 5.57, 5.407, 15.378], ["Ir", 6.291, 8.02, 15.394], ["Ir", 6.78, 0.892, 15.391], ["Ir", 7.424, 3.477, 15.269], ["Ir", 8.182, 6.093, 15.455], ["Ir", 8.908, 8.746, 15.38], ["Ir", 8.984, 3.049, 13.116], ["Ir", 9.679, 5.634, 13.159], ["Ir", 0.612, 8.267, 13.16], ["Ir", 1.085, 1.071, 13.149], ["Ir", 1.791, 3.706, 13.119], ["Ir", 2.536, 6.305, 13.141], ["Ir", 3.208, 8.914, 13.174], ["Ir", 3.705, 1.74, 13.098], ["Ir", 4.428, 4.349, 13.129], ["Ir", 5.131, 6.953, 13.17], ["Ir", 5.852, 9.552, 13.134], ["Ir", 6.323, 2.375, 13.102], ["Ir", 7.086, 5.006, 13.12], ["Ir", 7.762, 7.612, 13.166], ["Ir", 8.277, 0.404, 13.104], ["Ir", 8.571, 4.555, 10.911], ["Ir", 9.279, 7.169, 10.934], ["Ir", 9.969, 9.782, 10.914], ["Ir", 0.688, 2.595, 10.912], ["Ir", 1.39, 5.225, 10.918], ["Ir", 2.101, 7.82, 10.935], ["Ir", 2.597, 0.629, 10.914], ["Ir", 3.308, 3.262, 10.911], ["Ir", 4.024, 5.86, 10.917], ["Ir", 4.72, 8.473, 10.929], ["Ir", 5.228, 1.279, 10.908], ["Ir", 5.948, 3.909, 10.912], ["Ir", 6.644, 6.519, 10.933], ["Ir", 7.345, 9.113, 10.903], ["Ir", 7.855, 1.946, 10.916], ["Co", 3.931, 9.578, 17.507], ["Co", 0.066, 1.87, 17.49], ["Co", 5.887, 3.743, 17.373], ["Co", 1.937, 5.781, 17.437], ["Co", 7.857, 7.753, 17.44], ["Si", 2.358, 1.552, 17.481], ["Si", 8.279, 3.562, 17.425], ["Si", 4.269, 5.569, 17.359], ["Si", 0.406, 7.658, 17.327], ["Si", 6.297, 9.48, 17.342], ["Si", 4.805, 1.844, 17.968], ["Si", 0.994, 3.882, 18.17], ["Si", 6.849, 5.779, 17.705], ["Si", 2.901, 7.716, 18.14], ["Si", 8.901, 9.748, 17.904], ["Co", 3.363, 3.614, 18.242], ["Co", 9.234, 5.615, 18.211], ["Co", 5.37, 7.483, 18.256], ["Co", 1.471, 9.472, 18.331], ["Co", 7.212, 1.637, 18.224], ["Co", 1.52, 2.119, 19.559], ["Co", 7.409, 4.111, 19.467], ["Co", 3.53, 6.021, 19.534], ["Co", 9.419, 8.031, 19.52], ["Co", 5.364, 0.157, 19.515], ["Si", 3.054, 0.312, 19.641], ["Si", 8.986, 2.271, 19.573], ["Si", 5.118, 4.253, 19.528], ["Si", 1.187, 6.224, 19.577], ["Si", 7.114, 8.184, 19.547], ["Si", 2.54, 4.015, 20.383], ["Si", 8.41, 5.978, 20.338], ["Si", 4.549, 7.924, 20.368], ["Si", 0.453, 0.09, 20.409], ["Si", 6.384, 2.048, 20.345], ["Co", 4.007, 2.26, 20.444], ["Co", 0.113, 4.235, 20.419], ["Co", 6.02, 6.167, 20.454], ["Co", 2.137, 8.126, 20.472], ["Co", 7.865, 0.301, 20.452], ["Co", 4.008, 9.698, 21.737], ["Co", 9.722, 1.877, 21.725], ["Co", 5.863, 3.829, 21.683], ["Co", 1.959, 5.78, 21.713], ["Co", 7.885, 7.746, 21.693], ["Si", 2.231, 1.686, 21.781], ["Si", 8.146, 3.651, 21.749], ["Si", 4.26, 5.599, 21.772], ["Si", 0.369, 7.566, 21.774], ["Si", 6.292, 9.526, 21.768], ["Si", 4.817, 1.938, 22.576], ["Si", 0.921, 3.895, 22.571], ["Si", 6.846, 5.853, 22.574], ["Si", 2.961, 7.809, 22.588], ["Si", 8.875, 9.779, 22.588], ["Co", 3.31, 3.668, 22.638], ["Co", 9.215, 5.634, 22.626], ["Co", 5.345, 7.591, 22.636], ["Co", 1.454, 9.552, 22.641], ["Co", 7.182, 1.727, 22.625]]}, "run_times": ["r²SCAN relaxation of a bulk crystal, in our DFT code (1 atoms): 6 s on 8 vCPUs (AMD EPYC).", "r²SCAN relaxation of a bulk crystal, in our DFT code (8 atoms): 15 s on 16 vCPUs (AMD EPYC).", "r²SCAN relaxation of the bulk crystals on their common plane lattice, in our DFT code (8 atoms): 166 s on 16 vCPUs (Intel Xeon 6975P-C).", "search for the stack's forms with the learned potentials PET-MAD-XS and PET-MAD, 2 runs (175 atoms): 879 to 1,332 s each on 16 vCPUs (AMD EPYC).", "r²SCAN relaxation of the stack, in our DFT code, 3 runs (174 to 175 atoms): 49 to 131 s each on one H100.", "r²SCAN relaxation of the stack, in our DFT code, 3 runs (173 to 174 atoms): 551 to 978 s each on 32 vCPUs (AMD EPYC).", "r²SCAN single point of a strained bulk crystal, in our DFT code, 2 runs (1 to 8 atoms): 134 to 138 s each on 16 vCPUs (AMD EPYC, Intel Xeon).", "r²SCAN single point, in our DFT code (175 atoms): 15,529 s on 32 vCPUs (AMD EPYC).", "r²SCAN single point, in our DFT code, 3 runs (75 to 175 atoms): 61 to 330 s each on one H100.", "r²SCAN relaxation of one of the parted halves, in our DFT code, 2 runs (75 to 100 atoms): 333 to 416 s each on 16 vCPUs (Intel Xeon).", "r²SCAN single point, in our DFT code, in which at least one calculation stopped for want of memory: 1,291 s on 16 vCPUs (Intel Xeon).", "PBEsol relaxation of a bulk crystal, in our DFT code (1 atoms): 5 s on 8 vCPUs (AMD EPYC).", "PBEsol relaxation of a bulk crystal, in our DFT code (8 atoms): 16 s on 16 vCPUs (AMD EPYC).", "PBEsol single point, in our DFT code (75 atoms): 4,143 s on 16 vCPUs (Intel Xeon).", "RPBE relaxation of a bulk crystal, in our DFT code (1 atoms): 5 s on 8 vCPUs (AMD EPYC).", "RPBE relaxation of a bulk crystal, in our DFT code (8 atoms): 23 s on 16 vCPUs (AMD EPYC).", "RPBE single point, in our DFT code (75 atoms): 5,312 s on 16 vCPUs (Intel Xeon).", "r²SCAN single point, in our DFT code (100 atoms): 16,446 s on 16 vCPUs (Intel Xeon).", "r²SCAN relaxation of one of the parted halves, in our DFT code (100 atoms): 21 s on one H100.", "PBEsol single point, in our DFT code, 2 runs (100 to 175 atoms): 26 to 64 s each on one H100.", "RPBE single point, in our DFT code, 2 runs (100 to 175 atoms): 37 to 64 s each on one H100.", "r²SCAN transmission in our DFT code, 4 runs (360 atoms): 388 to 2,755 s each on one H100.", "PBEsol transmission in our DFT code, 2 runs (360 atoms): 431 to 1,737 s each on one H100.", "LDA transmission in our DFT code, 2 runs (360 atoms): 617 to 2,213 s each on one H100."]}